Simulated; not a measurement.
{"property": "XPS core-level shifts at a defect", "host": "SiGe, ordered as zinc blende (the real alloy is random)", "formula": "SiGe", "space_group": "F-43m", "defect": "an interstitial F next to an interstitial O", "symbol": "F_i–O_i(+1)", "charge": 1, "series": ["Core-level shifts of F in SiGe, ordered as zinc blende (the real alloy is random)", "Core-level shifts of O in SiGe, ordered as zinc blende (the real alloy is random)", "Core-level shifts of the host's atoms around an interstitial guest next to an interstitial O in SiGe, ordered as zinc blende (the real alloy is random)"], "method": "Every value is calculated by DFT, and not measured, in the plane-wave PAW program VASP 6.6.1. The cell has 216 sites, on a lattice from r²SCAN in our DFT code, with one mean-value k-point, a cutoff of 410 eV, a finer grid for the density than usual and the PAW files F, Ge_GW, O and Si_GW. The start is the lowest state of this charge in an earlier search of many sites, shapes and spins, in r²SCAN and HSE06. Its relaxation is in the meta-GGA r²SCAN, as a closed shell. That state's bonds, charges and core levels are used to choose at most three atoms, within 5.5 Å of the defect. On that structure, r²SCAN, the screened hybrid HSE06 and the GGA PBEsol give each one's binding energy as the difference of two total energies (ΔSCF), without and with a whole core hole. Its electron leaves the cell, the valence electrons relax, and the atoms and the other core electrons are held. The hole has no spin, and there is no spin–orbit coupling. Such an energy holds a constant of the PAW file, so only its shift is given, from a reference in the same supercell. Our own code aligns each cell with the perfect one by its far atoms' core levels, and takes out the potential of a charged defect's images, as Kumagai and Oba's point charges (Phys. Rev. B 89, 195205) in the crystal's calculated static permittivity. Bader charges are from critic2, with the smooth valence density summed in the whole density's basins, so they can differ from all-electron ones. The warm-ups start from neutral atoms' density, which in a charged cell draws a harmless warning from VASP's mixer (BRMIX).", "definitions": "A positive shift is to a higher binding energy. It's that between two peaks of one sample, with one Fermi level, in the limit of few defects. A defect that moves the Fermi level also moves all the peaks together, which isn't counted. A charged defect's own potential is counted, with no screening by free carriers or by a nearby defect of the other sign. The initial-state part is from the Kohn–Sham core level in the ground state, and the screening part is the rest, which is negative where the electrons screen the hole better than at the reference. The final state is the one that an SCF with a closed shell reached, and there are no satellites, widths or intensities. Few atoms lie beside a dilute defect, so a shift doesn't show that its peak could be seen. A small v is a vacancy.", "lab_check": "This method missed its lab check, whose mark was a mean miss of 25%. On 36 shifts of a host's atom with one or two known bonds changed, r²SCAN's mean miss was 0.63 eV, or 56% of the measured shifts' mean size (59% in HSE06 and 52% in PBEsol). Of the 34 that were measured at 0.3 eV or more, it gave 33 the right sign and 1 almost no shift, but it gave the smaller shift of Si–H in silicon the wrong sign. All are lines of O, C, Si, Ge or As, so no metal's line was checked, and none was measured at a lone defect in a bulk crystal. They are of the same bond at a surface, at an interface or in a film, where its strain, screening and charge differ. Our shift was too large in 13 of the 14 where our defect was charged (mostly O–H), and too small in 15 of the 22 where it was neutral. On 6 shifts between two forms of a guest, mostly in heavily doped or implanted samples, r²SCAN's mean miss was 2.55 eV (89%), with every sign right. Most of that miss is from two shifts in SiO₂ between forms of opposite charge, which it made about 2.5 times too large.", "known_error": "In our tests in r²SCAN, a cell about twice as large moved 35 shifts at 16 charged defects by a mean 0.02 eV (1.5% of their mean size) and at most 0.08, and 12 shifts at 6 neutral ones by a mean 0.04 eV (6%) and at most 0.15, at a deep defect in silicon. A cutoff of 600 eV with harder PAW files for the light elements moved 20 shifts by a mean 0.01 eV (0.7%). Like atoms' core levels in the perfect cells differ by up to 0.04 eV, and mostly by under 0.01, so a shift of under 0.1 eV means little. Searching 61 defects again, with three times the random moves, found a lower state at 7 of their 183 stable charges (4%).", "notes": ["With one k-point, atoms that should be alike beside a deep defect in silicon can differ in their places and shifts, and the most shifted of them is the one given. This host's narrow gap probably gives it the same error.", "In our tests on a few gas molecules, the frozen core of this PAW file for Si made Si 2p shifts about 10% larger than all-electron ΔSCF's in PySCF with bonds to F or Cl, and about 20% with bonds to O."], "lines": [{"line": "F 1s", "atom": "F1", "which": "the defect's own F", "neighbours_in_r²SCAN": "1 Si at 1.67 Å and 1 Ge at 2.11 Å", "against": "the line of F_i(-1) in the same crystal", "shift_eV": {"r²SCAN": 3.19, "HSE06": 3.27, "PBEsol": 2.93}, "agreement_between_methods": "The three methods agree on the sign. They span 0.34 eV, or 11% of their mean size.", "parts_in_r²SCAN_eV": {"initial_state": 2.7, "screening": 0.49}, "alignment_and_images_included_in_r²SCAN_eV": 0.39, "reference_sites_in_r²SCAN": [{"neighbours": "1 Si at 1.85 Å", "Bader_charge_e": -0.93}]}, {"line": "O 1s", "atom": "O2", "which": "the defect's own O", "neighbours_in_r²SCAN": "1 Si at 1.61 Å and 1 Ge at 1.85 Å", "against": "the line of O_i(0) in the same crystal", "shift_eV": {"r²SCAN": 0.73, "HSE06": 0.76, "PBEsol": 0.64}, "agreement_between_methods": "The three methods agree on the sign. They span 0.12 eV, or 17% of their mean size.", "parts_in_r²SCAN_eV": {"initial_state": 0.74, "screening": -0.01}, "alignment_and_images_included_in_r²SCAN_eV": 0.2, "reference_sites_in_r²SCAN": [{"neighbours": "1 Si at 1.61 Å and 1 Ge at 1.80 Å"}]}, {"line": "Si 2p", "atom": "Si3", "which": "the Si whose bonds the defect changes most, or one of several such, which is on or near a site of its own, 1.6 Å from the nearest part of the defect", "neighbours_in_r²SCAN": "1 O at 1.61 Å, 1 F at 1.67 Å and 2 Ge at 2.35 Å", "against": "the line of Si in the perfect crystal", "shift_eV": {"r²SCAN": 1.78, "HSE06": 1.77, "PBEsol": 1.57}, "agreement_between_methods": "The three methods agree on the sign. They span 0.21 eV, or 12% of their mean size.", "parts_in_r²SCAN_eV": {"initial_state": 1.09, "screening": 0.69}, "alignment_and_images_included_in_r²SCAN_eV": 0.22, "reference_sites_in_r²SCAN": [{"neighbours": "4 Ge at 2.40 Å", "Bader_charge_e": 0.35}]}], "structure_in_r²SCAN": {"shape": "One F lies between the sites, with 1 Si at 1.67 Å and 1 Ge at 2.11 Å. One O lies between the sites, with 1 Si at 1.61 Å and 1 Ge at 1.85 Å. Those two atoms are 2.44 Å apart. Of the host's other atoms, these have drawn apart: Si–Ge from 2.40 to 3.37 Å.", "largest_force_eV_per_Å": 0.03, "triplet_above_the_closed_shell_at_this_structure_and_k_point_eV": 1.07, "nearest_and_most_shifted_atoms": {"columns": "atom, x, y and z (Å from the defect's middle), and initial-state shift (eV; F 1s, Ge 2p, O 1s and Si 2p) from its own site in the perfect crystal, or for one of the defect's own atoms from its reference. The initial-state shifts of Ge are rough here, with the d shell frozen, which has moved them by up to 0.6 eV, or more than their size", "rows": ["F1 0.741 0.742 0.627 +2.70", "O2 -0.741 -0.742 -0.627 +0.74", "Si3 -0.418 -0.430 0.916 +1.09", "Ge4 -1.962 -1.976 -1.251 +0.52", "Ge5 1.396 1.376 -1.277 +1.30", "Si6 2.594 2.574 0.407 +0.28", "Ge7 -1.923 1.018 1.998 +0.04", "Ge8 1.031 -1.937 1.992 +0.04", "Si9 -3.275 -0.408 -2.451 +0.14", "Si10 -0.392 -3.288 -2.447 +0.14", "Ge11 1.015 3.765 1.802 +0.30", "Ge12 3.782 0.995 1.804 +0.30", "Si13 -0.380 2.388 3.227 +0.27", "Si14 2.403 -0.399 3.228 +0.27", "Si15 -3.158 -3.175 0.456 +0.26", "Si16 -0.427 2.411 -2.388 +0.38", "Si17 2.426 -0.450 -2.380 +0.39", "Si18 2.366 -3.185 0.436 +0.32", "Ge19 -1.771 3.761 -0.930 +0.33", "Ge20 3.781 -1.792 -0.925 +0.33"]}, "references": {"F_i(-1)": "One F lies between the sites, with 1 Si at 1.85 Å.", "O_i(0)": "One O lies between the sites, with 1 Si at 1.61 Å and 1 Ge at 1.80 Å. Of the host's other atoms, these have drawn apart: Ge–Si from 2.40 to 3.29 Å."}, "primitive_cell_Å": ["2.7734 -2.7734 0.0000", "-2.7734 0.0000 -2.7734", "2.7734 2.7734 0.0000"], "supercell_matrix": [[3, 6, 3], [3, 0, 3], [3, 0, -3]], "nearest_image_Å": 16.6}, "run_times": ["r²SCAN relaxation in VASP, with core levels and a triplet's single point, 3 runs (217 to 218 atoms): 2,379 to 3,457 s each on 16 vCPUs (AMD EPYC, Intel Xeon).", "r²SCAN relaxation of the perfect cell in VASP, with core levels (216 atoms): 697 s on 16 vCPUs (AMD EPYC).", "r²SCAN single point in VASP, and its Bader charges in critic2, 4 runs (216 to 218 atoms): 859 to 3,479 s each on 16 vCPUs (AMD EPYC, Intel Xeon).", "r²SCAN single points without a core hole and with each, in VASP, from a semilocal warm-up, 5 runs (216 to 218 atoms): 925 to 3,523 s each on 16 vCPUs (AMD EPYC, Intel Xeon).", "HSE06 single point without a core hole, in VASP, from a semilocal warm-up, 5 runs (216 to 218 atoms): 1,631 to 5,709 s each on 16 vCPUs (AMD EPYC, Intel Xeon).", "HSE06 single point with a core hole, in VASP, from a semilocal warm-up, 7 runs (216 to 218 atoms): 1,486 to 2,664 s each on 16 vCPUs (AMD EPYC, Intel Xeon).", "PBEsol single points without a core hole and with each, in VASP, from a semilocal warm-up, 5 runs (216 to 218 atoms): 280 to 1,814 s each on 16 vCPUs (AMD EPYC, Intel Xeon).", "PBEsol single point without a core hole, in VASP, from a semilocal warm-up (216 atoms): 227 s on 16 vCPUs (Intel Xeon)."]}